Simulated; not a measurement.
{"formula": "Mn2IBr3", "space_group": "P-3m1", "property": "refractive index and optical absorption", "method": {"name": "r²SCAN+U+rVV10 by independent particles, moved to HSE06's gap, without excitons, local fields, phonons or spin–orbit coupling", "program": "dft", "known_error": "We have no test on magnets, and in our tests on 54 other crystals with direct gaps over 1.2 eV, it missed the refractive index measured below the gap by 3% on average."}, "notes": ["In a magnet one shift for all transitions is crude, and those within an ion's own shell, which colour many such crystals, are missing. Local fields would lower the index and the absorption most for light polarised perpendicular to its layers. In our tests on four layered semiconductors, that index less the one within the layers was 0.2 to 0.6 too high, so a large birefringence may be half the real one, and a small one many times too small or of the wrong sign. If p, d or f levels of I form a band edge, spin–orbit coupling mixes them, which can brighten a weak or forbidden transition, though not one that parity forbids, and can shrink the spread between polarisations.", "Spin–orbit coupling, which is left out, narrows the band gap by an estimated 0.20 eV, and may move the onsets by as much.", "The onsets share the error of HSE06's gap. We have no test on such magnets, and in our tests on 44 magnetic insulators of 3d metals HSE06 missed the measured gap by 0.7 eV on average.", "The remaining notes are on the crystal's structure and ground state.", "In our tests on five chlorides and bromides, the gap in r²SCAN with a U was up to 1.5 eV too narrow.", "With spin–orbit coupling a gap in r²SCAN+U+rVV10 is usually too narrow, so it needn't be nearer the real one than the gap without.", "r²SCAN+U+rVV10 can choose the wrong magnetic order, or give one to a crystal that really has none."], "caution": "The crystal's structure or ground state is in some doubt; see the notes after the results.", "structure": {"cell": {"a": 7.861, "c": 6.486}, "sites": [["Mn", "1a", 0, 0, 0], ["Mn", "3e", 0.5, 0, 0], ["I", "2d", "1/3", "2/3", 0.2717], ["Br", "6i", 0.1665, 0.8335, 0.7709]], "relaxed_in": "r²SCAN+U+rVV10 (U = 1.7 eV on Mn)", "starting_structure": "a calculated one from the Alexandria database"}, "values": {"refractive_index_at_long_wavelengths": 2.01, "electronic_permittivity": 4.04, "refractive_index_at_589_nm": 2.07, "refractive_index_at_589_nm_by_polarisation": {"across c": 2.08, "along c": 2.04}, "birefringence_at_long_wavelengths": 0.04, "birefringence_at_589_nm": 0.046, "abbe_number": 25, "onset_of_direct_absorption_at_1_per_μm_eV": 4.38, "onset_above_band_gap_eV": 0.77, "onset_of_direct_absorption_at_10_per_μm_eV": 4.98, "direct_absorption_at_589_nm_per_μm": 0, "efficiency_of_an_ideal_solar_cell_0.5_μm_thick_by_direct_absorption_percent": 0.0}, "ground_state": {"method": "r²SCAN+U+rVV10", "program": "dft", "energy_above_hull_meV_per_atom": 7, "magnetic_order": "antiferromagnetic"}, "notes_on_the_results": {"notes": ["Every transition is moved up by 0.53 eV, which makes the least direct gap 3.61 eV, as in HSE06. That is also its band gap.", "The transition across r²SCAN+U+rVV10's least direct gap is forbidden or nearly so: its Kane energy 2|p|²/m is under 0.01 eV. The first transition at that point whose mean Kane energy is 1 eV or more lies 1.34 eV higher.", "Direct absorption that is under 1 per μm, but can still matter in a thick piece, begins at the least direct gap of 3.61 eV.", "Some polarisation reaches 1 per μm at 4.36 eV, and at 4.47 eV all of them do, a spread of 0.11 eV. By axis, it is first reached at 4.47 eV across c and 4.36 eV along c.", "Up to 11 eV, the mean ε₂, smoothed by 0.1 eV, has peaks of 6.9 at 7.1 eV and 5.7 at 8.6 eV.", "The remaining notes are on the crystal's structure and ground state.", "The ground state's band edges weren't searched for again with spin–orbit coupling, so its gap with that may be too wide."]}, "run_times": {"this_property": ["HSE06 single point with band energies (24 atoms, 9 k-points, bands at 4 k-points, spin-polarised): 2.8 min on 16 vCPUs (Intel Xeon).", "r²SCAN+U+rVV10 single point with independent-particle optics (24 atoms, 75 k-points, 298 bands, k·p interpolation between the k-points, spin-polarised): 2.6 min on 16 vCPUs (Intel Xeon).", "r²SCAN+U+rVV10 single point with independent-particle optics (24 atoms, 75 k-points, 1 k-point for the optics, 92 empty bands, spin-polarised): 62 s on 16 vCPUs (Intel Xeon).", "Together these used 1.7 vCPU-hours."]}}